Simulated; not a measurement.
{"formula": "Au12Ge", "space_group": "Im-3", "property": "orbital make-up of the electronic states", "method": {"name": "r²SCAN, with Löwdin's projections of the states", "program": "our DFT code", "known_error": "In our tests on 61 crystals, our DFT code and VASP agreed within 0.05 eV on a centre and 1 point on a share nine times in ten, but another choice of orbitals often changes a share by 10 to 60% of itself, and typically moves a centre by 0.1 eV, or by 0.3 for an early metal's d and 0.7 for a metal's p."}, "notes": ["Our DFT code projects the states on free atoms' orbitals, made orthogonal by Löwdin's method, and our own script averages over energy, so counts and shares are approximate.", "A shell's centre is the mean energy of the middle 80% of its filled states, over all its element's atoms, and its marks are the means around their 10% and 90% points. Its count includes its share of the bonds, so a formally empty shell has one too.", "Energies are from the Fermi level, and states are counted down to −12 eV, or −17 for Ge 4s and Ge 4p. A shell may have gaps between its marks, so its centre is a mean and needn't be a level. Weight in a distant band can pull a mark far out, and the centre too.", "Densities of states are of both spins, and are converged to about 5%, except beside narrow peaks and in dips. Those at the Fermi level are averaged over about 0.1 eV, so beside a steep edge they take in its tail.", "These states are calculated without spin–orbit coupling, which would split Au 5d."], "caution": "Some of these results are doubtful; see the notes after them.", "values": {"filled_shells": {"Au 5d": {"electrons_per_atom": 9.7, "centre_eV": -4.26, "lower_mark_eV": -6.2, "upper_mark_eV": -2.3}, "Ge 4s": {"electrons_per_atom": 1.7, "centre_eV": -8.61, "lower_mark_eV": -11.0, "upper_mark_eV": -1.3}, "Ge 4p": {"electrons_per_atom": 2.9, "centre_eV": -4.89, "lower_mark_eV": -7.7, "upper_mark_eV": -0.5}}, "states_at_the_fermi_level_per_eV_per_atom": 0.36, "mean_states_per_eV_per_atom_in_ranges_from_the_fermi_level": {"−1.5 to 0 eV": 0.32, "−0.3 to 0 eV": 0.37, "0 to 0.3 eV": 0.33, "0 to 1.5 eV": 0.26}, "shares_at_the_fermi_level_percent": {"Au 5d": 29, "Ge 4p": 15, "Ge 4s": 2, "the rest": 54}, "states_at_the_fermi_level_per_eV_per_atom_of_its_element": {"Au 5d": 0.11, "Ge 4s": 0.097, "Ge 4p": 0.69}}, "structure": {"cell": {"a": 7.749}, "sites": [["Au", "24g", 0, 0.1839, 0.3134], ["Ge", "2a", 0, 0, 0]], "relaxed_in": "r²SCAN", "starting_structure": "a calculated one from the Alexandria database"}, "ground_state": {"method": "r²SCAN", "program": "our DFT code", "energy_above_hull_meV_per_atom": 81, "magnetic_order": "none"}, "notes_on_the_results": {"notes": ["Within 1.5 eV of the Fermi level the density of states, per eV and atom and averaged over about 0.1 eV, is highest (0.39) at −1.45 eV. Within 1.5 eV of the Fermi level it is lowest (0.17) at +1.30 eV.", "The rest of the states lies in shells that aren't named, such as most elements' outer s, or in no orbital, as between the atoms. At the Fermi level it is so large that the named shells are a poor description. Most metals' empty p shells aren't projected on, so their neighbours' counts and shares take in part of that weight."]}, "run_times": {"this_property": ["Our DFT code, r²SCAN single point with density of states (13 atoms, 7×7×7 k-mesh, 12×12×12 k-mesh for the density of states): 37 s on 16 vCPUs (Intel Xeon)."]}}